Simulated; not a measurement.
{"formula": "SrMg2Ir4Si4", "space_group": "I-42m", "property": "relaxed structure and formation energy", "method": {"name": "r²SCAN", "program": "our DFT code", "known_error": "On alloys and other crystals with few anions or none in our tests, it missed measured formation enthalpies by 0.05 eV per atom and volumes by 1.5% on average. Its competing phases and elements may have used any of our builds. Put on one zero, their energies agreed within 0.13 meV per atom in nine of ten, but about one magnetic run in fifty ended in another state."}, "notes": ["A learned potential took the relaxation's first steps, and DFT finished it. No distortion of lower symmetry was looked for, except any that an order of spins or orbitals brings, so the crystal may be unstable against one.", "The values with spin–orbit coupling rest on a further run, with no atom moved. All the others leave it out. In our tests on six compounds, our DFT code and VASP differed by 0.01 eV per atom on average in the coupling's effect on the formation energy.", "The hull is built from a list of measured and predicted phases of these elements, in the same method. Most of those were relaxed by a learned potential and then loosely by DFT, which in a few left the potential's cell as it was.", "In our tests the cohesive energies of 22 transition metals missed by 0.4 eV per atom on average, and a compound carries its elements' errors in proportion.", "The states at the Fermi level are averaged over about 0.1 eV.", "The formation energy is relative to fcc Sr (ferromagnetic in r²SCAN, unlike the real metal; the moments lower that metal by about 8 meV per Sr atom), hcp Mg, fcc Ir and diamond Si.", "Our list of phases has no other structure of this formula, so none was compared."], "structure": {"cell": {"a": 6.993, "c": 8.042}, "sites": [["Sr", "2a", 0, 0, 0], ["Mg", "4c", 0, 0.5, 0], ["Ir", "8i", 0.15, 0.15, 0.3806], ["Si", "8i", 0.1865, 0.1865, 0.6804]], "relaxed_in": "r²SCAN", "before_relaxation": {"source": "a calculated one, made by putting other elements into a structure from the Materials Project or the Crystallography Open Database and relaxing it with the learned potential PET-OMat", "space_group": "I-42m", "cell": {"a": 7.022, "c": 8.118}, "sites": [["Sr", "2a", 0, 0, 0], ["Mg", "4c", 0, 0.5, 0], ["Ir", "8i", 0.15, 0.15, 0.3817], ["Si", "8i", 0.187, 0.187, 0.6816]]}}, "values": {"formation_energy_eV_per_atom": -0.789, "energy_above_hull_meV_per_atom": 59, "cohesive_energy_eV_per_atom": 5.55, "band_gap_eV": 0.0, "states_at_fermi_level_per_eV_per_atom": 0.4, "unenhanced_sommerfeld_coefficient_mJ_per_K2_per_mol_of_atoms": 0.94, "density_g_per_cm3": 8.59, "volume_Å3_per_atom": 17.88, "magnetic_order": "none", "formation_energy_with_spin_orbit_eV_per_atom": -0.774, "band_gap_with_spin_orbit_eV": 0.0, "states_at_fermi_level_with_spin_orbit_per_eV_per_atom": 0.41, "dimensions_of_bonding": 3, "is_polar": false, "nearest_neighbours_Å": {"Ir–Si": 2.28, "Mg–Ir": 2.83, "Sr–Si": 3.16}, "neighbours": {"Sr": "8 Si (4 at 3.16 and 4 at 3.42 Å), 8 Ir (4 at 3.40 and 4 at 3.59 Å) and 4 Mg at 3.50 Å", "Mg": "4 Ir at 2.83 Å, 4 Si at 2.93 Å and 2 Sr at 3.50 Å", "Ir": "4 Si (1 at 2.28, 2 at 2.42 and 1 at 2.44 Å), 2 Mg at 2.83 Å, 3 Ir (2 at 2.84 and 1 at 2.97 Å) and 2 Sr at 3.40 and 3.59 Å", "Si": "4 Ir (1 at 2.28, 2 at 2.42 and 1 at 2.44 Å), 2 Mg at 2.93 Å and 2 Sr at 3.16 and 3.42 Å"}, "shortest_distances_of_other_pairs_Å": {"Si–Si": 3.69}, "lowest_mixture_of_other_formulas": [{"formula": "MgIrSi", "space_group": "Pnma", "share_of_atoms": 0.545, "formation_energy_eV_per_atom": -0.757, "structure_is_from": "OQMD"}, {"formula": "SrIr2Si2", "space_group": "I4/mmm", "share_of_atoms": 0.455, "formation_energy_eV_per_atom": -0.959, "structure_is_by_analogy": true}], "energy_above_that_mixture_meV_per_atom": 59}, "notes_on_the_results": {"notes": ["No lower state came from starting with parallel spins."]}, "run_times": {"relaxation_and_ground_state": ["The learned potential PET-MAD, first guess at the structure, which DFT may not use (11 atoms): 15 s on 4 vCPUs (AMD EPYC).", "Our DFT code, r²SCAN single point, 5 runs (11 atoms): from 14 s (192 k-points, light settings) to 19 s (432 k-points) on 4 vCPUs (AMD EPYC), summing to 83 s.", "Our DFT code, r²SCAN relaxation (11 atoms, 192 k-points, 6 steps): 12 s on 16 vCPUs (AMD EPYC).", "Our DFT code, r²SCAN single point with band energies (11 atoms, 6×6×6 k-mesh, bands at 105 k-points): 11 s on 16 vCPUs (AMD EPYC).", "Our DFT code, r²SCAN single point with density of states (11 atoms, 5×5×5 k-mesh, 10×10×10 k-mesh for the density of states): 32 s on 4 vCPUs (AMD EPYC).", "Our DFT code, r²SCAN+SOC single point with density of states (11 atoms, 5×5×5 k-mesh, 10×10×10 k-mesh for the density of states): 24 s on 16 vCPUs (AMD EPYC).", "Together these used 21 vCPU-minutes."]}}